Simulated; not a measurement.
{"formula": "Ta8Nb5", "space_group": "P-1", "property": "relaxed structure and formation energy", "method": {"name": "r²SCAN", "program": "dft", "known_error": "On alloys and other crystals with few anions or none in our tests, it missed measured formation enthalpies by 0.05 eV per atom and volumes by 1.5% on average. Its competing phases and elements may have used any of our builds. Put on one zero, their energies agreed within 0.13 meV per atom in nine of ten, but about one magnetic run in fifty ended in another state."}, "notes": ["A learned potential took the relaxation's first steps, and DFT finished it. No distortion of lower symmetry was looked for, except any that an order of spins or orbitals brings, so the crystal may be unstable against one.", "The values with spin–orbit coupling rest on a further run, with no atom moved. All the others leave it out.", "The hull is built from a list of measured and predicted phases of these elements, in the same method. Most of those were relaxed by a learned potential and then loosely by DFT, which in a few left the potential's cell as it was.", "In our tests the cohesive energies of 22 transition metals missed by 0.4 eV per atom on average, and a compound carries its elements' errors in proportion.", "The states at the Fermi level are averaged over about 0.1 eV.", "A label such as Ta1 counts that element's sites, in the structure's order.", "The formation energy is relative to bcc Ta and bcc Nb.", "Our list of phases has no other structure of this formula, so none was compared."], "structure": {"cell": {"a": 5.471, "b": 5.482, "c": 8.098, "alpha": 104.26, "beta": 89.84, "gamma": 95.34}, "sites": [["Ta", "2i", 0.0701, 0.8481, 0.309], ["Ta", "2i", 0.16, 0.6848, 0.6147], ["Ta", "2i", 0.3135, 0.3837, 0.2316], ["Ta", "2i", 0.4562, 0.0851, 0.848], ["Nb", "1a", 0, 0, 0], ["Nb", "2i", 0.2248, 0.5452, 0.9256], ["Nb", "2i", 0.3853, 0.2244, 0.5363]], "relaxed_in": "r²SCAN", "before_relaxation": {"source": "a guess, made by putting other elements into another crystal's structure, and relaxing or resizing it with learned potentials", "space_group": "P-1", "cell": {"a": 5.49, "b": 5.512, "c": 8.109, "alpha": 104.2, "beta": 90.12, "gamma": 95.24}, "sites": [["Ta", "2i", 0.0727, 0.8478, 0.3092], ["Ta", "2i", 0.1576, 0.6871, 0.6151], ["Ta", "2i", 0.313, 0.3825, 0.2313], ["Ta", "2i", 0.4576, 0.0847, 0.8479], ["Nb", "1a", 0, 0, 0], ["Nb", "2i", 0.2262, 0.5434, 0.9249], ["Nb", "2i", 0.3844, 0.2265, 0.5361]]}}, "values": {"formation_energy_eV_per_atom": -0.006, "energy_above_hull_meV_per_atom": 1, "cohesive_energy_eV_per_atom": 7.38, "band_gap_eV": 0.0, "states_at_fermi_level_per_eV_per_atom": 1.23, "unenhanced_sommerfeld_coefficient_mJ_per_K2_per_mol_of_atoms": 2.91, "density_g_per_cm3": 13.55, "volume_Å3_per_atom": 18.03, "magnetic_order": "none", "formation_energy_with_spin_orbit_eV_per_atom": -0.01, "band_gap_with_spin_orbit_eV": 0.0, "states_at_fermi_level_with_spin_orbit_per_eV_per_atom": 1.24, "dimensions_of_bonding": 3, "is_polar": false, "nearest_neighbours_Å": {"Nb–Nb": 2.79, "Ta–Nb": 2.82}, "neighbours": {"Ta1": "6 Nb (4 at 2.82 to 2.87 and 2 at 3.29 to 3.33 Å) and 8 Ta at 2.89 to 3.31 Å", "Ta2": "6 Nb (3 at 2.83 to 2.84 and 3 at 3.30 to 3.35 Å) and 8 Ta at 2.85 to 3.28 Å", "Ta3": "6 Nb (5 at 2.85 to 2.89 and 1 at 3.31 Å) and 8 Ta at 2.90 to 3.31 Å", "Ta4": "7 Nb (4 at 2.83 to 2.86 and 3 at 3.31 to 3.34 Å) and 7 Ta at 2.89 to 3.27 Å", "Nb1": "4 Nb (2 at 2.81 and 2 at 3.32 Å) and 10 Ta (6 at 2.83 to 2.88 and 4 at 3.33 to 3.34 Å)", "Nb2": "5 Nb (2 at 2.79 to 2.81 and 3 at 3.32 to 3.37 Å) and 9 Ta (6 at 2.84 to 2.89 and 3 at 3.29 to 3.31 Å)", "Nb3": "3 Nb (1 at 2.80, 1 at 3.35 and 1 at 3.37 Å) and 11 Ta (7 at 2.82 to 2.87 and 4 at 3.30 to 3.35 Å)"}, "lowest_mixture_of_other_formulas": [{"formula": "Ta2Nb3", "space_group": "C2/m", "share_of_atoms": 0.641, "formation_energy_eV_per_atom": -0.005, "structure_is_by_analogy": true}, {"formula": "Ta", "space_group": "P-42_1m", "share_of_atoms": 0.359, "formation_energy_eV_per_atom": -0.01, "lies_below_the_elements_reference": true, "structure_is_from": "the Materials Project"}], "energy_above_that_mixture_meV_per_atom": 1}, "notes_on_the_results": {"notes": ["The relaxed crystal is itself among the listed phases, one built by analogy with a form of Ta₈Nb₃W₂.", "No lower state came from starting with parallel or opposed spins."]}, "run_times": {"relaxation_and_ground_state": ["The learned potential PET-MAD, first guess at the structure, which DFT may not use (13 atoms): 10 s on 4 vCPUs (AMD EPYC).", "r²SCAN single point (13 atoms, 40 k-points, spin-polarised): 27 s on 4 vCPUs (AMD EPYC).", "r²SCAN single point, 20 runs: from 10 s (13 atoms, 160 k-points, light settings) to 45 s (26 atoms, 90 k-points, spin-polarised, light settings) on 16 vCPUs (AMD EPYC), summing to 6.9 min.", "r²SCAN relaxation, 2 runs (13 atoms, 5 steps): 26 s (196 k-points) and 41 s (400 k-points) on 16 vCPUs (AMD EPYC).", "r²SCAN single point with band energies (13 atoms, 196 k-points, bands at 484 k-points): 31 s on 16 vCPUs (AMD EPYC).", "r²SCAN single point with density of states (13 atoms, 90 k-points, 720-point k-mesh for the density of states): 18 s on 16 vCPUs (AMD EPYC).", "r²SCAN+SOC single point with density of states (13 atoms, 90 k-points, 720-point k-mesh for the density of states): 1.8 min on 16 vCPUs (AMD EPYC).", "Together these used 2.9 vCPU-hours."]}}